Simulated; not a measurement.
{"formula": "YMnIrSi2", "space_group": "I-4m2", "property": "altermagnetism and spin splitting", "method": {"name": "r²SCAN", "program": "dft", "known_error": "Its classing of a given order agreed with a second analysis for all 137 antiferromagnets in our tests, so it is as sure as the calculated order and structure."}, "notes": ["These values belong to the calculated collinear order, which may well not be the real one, and another order would have others.", "In the calculated order, spins are opposed in half of the Mn–Mn pairs at 3.97 Å and in all at 5.61 Å. The real crystal's pattern can be another.", "The values leave out spin–orbit coupling.", "The remaining notes are on the crystal's structure and ground state.", "r²SCAN can give a metal moments that are too large, or that the real one lacks, and can choose the wrong order."], "structure": {"cell": {"a": 3.969, "c": 10.363}, "sites": [["Y", "2a", 0, 0, 0], ["Mn", "2c", 0, 0.5, 0.25], ["Ir", "2d", 0, 0.5, 0.75], ["Si", "4e", 0, 0, 0.3844]], "relaxed_in": "r²SCAN", "starting_structure": "a calculated one from the Open Quantum Materials Database"}, "values": {"is_altermagnet": false, "largest_spin_moment_within_a_sphere_μB": 3.23}, "ground_state": {"method": "r²SCAN", "program": "dft", "energy_above_hull_meV_per_atom": 0, "magnetic_order": "antiferromagnetic"}, "notes_on_the_results": {"notes": ["It isn't an altermagnet, since a translation takes one spin's atoms to the other's, which makes the two spins' bands the same at every k-point. None of the orders that were searched is one."]}}